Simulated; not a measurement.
{"property": "capture of carriers at a defect's level", "host": "bixbyite Y₂O₃", "formula": "Y2O3", "space_group": "Ia-3", "defect": "a vacancy of Y", "symbol": "v_Y", "level": "(+2/+1)", "lies_on": "site 2 of Y's 2 kinds (6 O at a mean 2.28 Å in the crystal)", "series": ["Capture at the levels of v_Y in bixbyite Y₂O₃", "Capture at the (+2/+1) level of v_Y in bixbyite Y₂O₃, alone and with a neighbouring defect", "Capture at the (+2/+1) level of defects on a site of Y in bixbyite Y₂O₃", "Capture at the (+2/+1) level of a vacancy on a cation's site, in several hosts"], "method": "Every value is calculated by DFT, and not measured, in our plane-wave PAW DFT code. Each is under its method's name: the screened hybrid HSE06; DD-r²SCAN, which is r²SCAN with a share of 1/ε∞ = 0.267 of unscreened exact exchange; the middle-range hybrid HISS; or plain r²SCAN, whose gap is too narrow. The cell has 160 sites, on r²SCAN's lattice, with one mean-value k-point and smooth cutoffs centred on 510 eV (HSE06 and HISS) and 540 eV (DD-r²SCAN and r²SCAN). Each charge's start came from a search of many sites, shapes and spins in r²SCAN and HSE06, on an earlier build. HSE06 relaxed those starts. To find two states that a downhill path joins, one charge's structure is then given the other charge and relaxed. Each method relaxed both states at those spins, and followed each along the line through the minima, with closed shells kept unpolarised. Lower electronic states were searched for at both minima's structures, and not at the other points. The points take a looser SCF tolerance than the default, which moved a test's energy by under 0.2 meV. Where the carrier leaves its orbital on the defect, the difference of the two curves is extended as a straight line. Levels have Kumagai and Oba's correction (Phys. Rev. B 89, 195205), and count from that method's own band edges. The ions beyond the cell are added, as a second vibration that a point charge displaces, to the relaxation energies, Huang–Rhys factors, light, barriers and cross-sections. Cross-sections follow Alkauskas, Yan and Van de Walle (Phys. Rev. B 90, 075202), on each method's anharmonic curves. All take HSE06's electron–phonon coupling with the bands within 26 meV of the edge, uncorrected for the cell's charge, and a point charge's Sommerfeld factor at HSE06's harmonic mean mass. That analysis is by our own code. There is no spin–orbit coupling, dispersion term, vibrational entropy or narrowing of the gap by vibrations.", "lab_check": {"result": "This kind missed most of the marks that were set before it was compared with measurements. Only its levels passed. The figures are HSE06's, mostly for Si, Ge and GaN, and no gate oxide or silicon nitride was checked.", "levels": "Passed in HSE06 and DD-r²SCAN, and missed in the other two. 55 of 57 were found, and missed by 0.13 eV on average (10% of the gap), and by up to 0.67. DD-r²SCAN's missed by 0.13, HISS's by 0.18 and r²SCAN's by 0.28. Differences within a host missed by 0.14 eV, which is 90% of their mean size, though those over 0.2 eV had the right sign in 93% of pairs. The only three in oxides (Ga₂O₃ and ZnO) were all about 0.4 eV too shallow (34 to 71% of their depth). HSE06's gaps of GaN and AlN are 8% too narrow, and the other hybrids' 5 to 16% too wide. Oxides' gaps may be further off.", "relaxation_energies": "Missed. 20 were too large by 0.17 eV on average (53% of the measured mean), as an offset and not a factor, and the other hybrids' were larger still. In GaN about 0.07 eV of that comes from how the measured ones are defined. Changes within a host were good to 28%, and those over 0.1 eV had the right sign in 96% of pairs. Ten phonon energies were 37% too low, largely as they leave out the ions beyond the cell.", "light": "Missed. All 16 energies were too low, by 0.45 eV on average (17%; DD-r²SCAN's missed by 12% and HISS's by 11%) and by up to 1.3 in ZnO, though changes over 0.2 eV within a host all had the right sign. Ten widths in GaN were within 11% on average, but their order was unreliable.", "cross_sections": "Missed badly. 30 of 44 got a value. The 16 that release under three times their relaxation energy were off by a median factor of 10, and by up to 10⁵. The other 14 were off by a median factor of about 6,000, and by up to 10¹⁰ or more, nearly all too low, as were all 7 at attractive centres.", "barriers": "Missed. The cross-sections' own had a value for only 11, which missed by 0.02 eV on average, or as much as their size. Of the 16 classical barriers on the curves, 8 were under 0.1 eV, and the rest were 0.12 to 2.3 eV. So a high barrier or a small cross-section here doesn't show that the real capture is slow."}, "known_error": "A random sample, of 69 levels of 25 defects, was repeated in HSE06 in a cell about twice as large, at one k-point. In gaps over 2 eV the levels moved by 0.3% of the gap on average, the relaxation energies by 1.5% of their mean and the barriers by 5% of theirs. In narrower gaps those were 1.3%, 7% and 27%, the last mostly in a few cases. Cross-sections typically moved under twofold, but at worst by over 10⁵ (in Ge). By the later, fuller set of those repeats, about one in nine distances between the minima, and one in seven Huang–Rhys factors, moved by 10% or more. Searching 26 crossings in all coordinates changed their barriers by about 20% of their mean, and lowered 5 by over 0.1 eV. In a small cell, VASP's HSE06 repeated 172 sums of the two relaxation energies to 0.3% of their mean in the wider gaps, and to 0.5% in the narrower. In one more it ended in another electronic state, and was 55% higher. A barrier that rests on an extended curve is rough. Searching 61 defects again, with three times the random moves, found a lower state at 7 of their 183 stable charges (4%).", "definitions": "Q is the mass-weighted distance along the straight line from the higher charge's minimum (x = 0) to the lower's (x = 1). A charge's relaxation energy is its energy at the other's structure above its own minimum. Its phonon energy is from the cell's curvature along Q about that minimum, and its Huang–Rhys factor counts the phonons in its relaxation. A barrier on the curves is the least classical energy at which the two states meet, with the carrier at its band's edge. Tunnelling or a crossing off the line can make a real activation energy far lower, and a repulsive centre's field adds to it. Marcus's is (released − λ)²/4λ, for the mean relaxation energy λ, where the two are within twofold. A capture is inverted if it releases more than the final charge's relaxation energy. Light's energies are vertical ones, between the level and that band's edge. They're given where they lie in the gap and both charges keep the carrier on the defect, and don't show that it glows. A width is at half height, for a Gaussian. It takes one vibration along the line for all those in the cell, and so is narrower than they would give wherever soft and stiff ones both take part. A cross-section is for direct capture by many phonons alone, into one final structure, and is the coefficient over √(3kT/m), with the density-of-states mass. It leaves out capture through excited or hydrogen-like states, other vibrations, Auger capture and light, so a real one can be far larger. The carrier is taken to be in its band, though many oxides trap holes by themselves. A host's atom between the sites, with an empty site beside it, has sometimes just swung aside by about 1 Å, with its bonds whole. A small v is a vacancy.", "notes_with_values_in_HSE06_unless_they_name_another_method": ["In this host HSE06 traps a hole with no defect, about 0.13 eV from its band's edge. So a defect binds one only by as much as its level is deeper than that.", "Some of these results are doubtful; see the notes after them."], "band_gap_eV": {"HSE06": 5.66, "DD-r²SCAN": 6.82, "HISS": 6.42, "r²SCAN": 4.67}, "level_above_valence_band_eV": {"HSE06": 0.68, "DD-r²SCAN": 1.49, "HISS": 1.31, "r²SCAN": -0.08}, "distance_between_the_minima_u½Å": {"HSE06": 2.68, "DD-r²SCAN": 2.74, "HISS": 2.77, "r²SCAN": 1.96}, "longest_move_of_an_atom_Å": {"HSE06": 0.18, "DD-r²SCAN": 0.18, "HISS": 0.18, "r²SCAN": 0.08}, "part_of_each_relaxation_energy_from_ions_beyond_the_cell_eV": 0.29, "states": [{"charge": 2, "net_spin_μB": 3, "structure_in_HSE06": "A 6-fold site of Y is empty. Of the host's other atoms, these have drawn together: O–O from 3.12 to 1.31 Å. Of the host's other atoms, these have drawn apart: Y–O from 2.33 to 3.38 Å and Y–O from 2.33 to 3.38 Å.", "relaxation_is_a_rough_one_from_an_extended_curve_in": "r²SCAN", "relaxation_energy_eV": {"HSE06": 1.06, "DD-r²SCAN": 1.33, "HISS": 1.41, "r²SCAN": 0.55}, "phonon_energy_meV": {"HSE06": 33, "DD-r²SCAN": 34, "HISS": 34, "r²SCAN": 25}, "Huang_Rhys_factor": {"HSE06": 27.0, "DD-r²SCAN": 34.0, "HISS": 36.0, "r²SCAN": 14.0}}, {"charge": 1, "net_spin_μB": 2, "structure_in_HSE06": "A 6-fold site of Y is empty. Of the host's other atoms, these have drawn together: O–O from 3.12 to 1.31 Å. Of the host's other atoms, these have drawn apart: Y–O from 2.33 to 3.39 Å and Y–O from 2.33 to 3.38 Å.", "relaxation_energy_eV": {"HSE06": 1.21, "DD-r²SCAN": 1.4, "HISS": 1.44, "r²SCAN": 0.71}, "phonon_energy_meV": {"HSE06": 36, "DD-r²SCAN": 37, "HISS": 37, "r²SCAN": 30}, "Huang_Rhys_factor": {"HSE06": 29.0, "DD-r²SCAN": 34.0, "HISS": 35.0, "r²SCAN": 18.0}}], "electron_capture": {"reaction": "v_Y(+2) + e⁻ → v_Y(+1)", "centre": "attractive", "energy_released_eV": {"HSE06": 4.98, "DD-r²SCAN": 5.33, "HISS": 5.11, "r²SCAN": 4.75}, "barrier_rests_on_an_extended_curve_in": "HSE06, DD-r²SCAN, HISS and r²SCAN", "barrier_on_the_curves_eV": {"HSE06": "over 2.5", "DD-r²SCAN": "over 2.5", "r²SCAN": "over 2.5"}, "Marcus's_barrier_eV": {"HSE06": "over 2.5", "DD-r²SCAN": "over 2.5", "HISS": 2.38, "r²SCAN": "over 2.5"}, "emitted_light_eV": {"HSE06": 3.77, "DD-r²SCAN": 3.93, "HISS": 3.67, "r²SCAN": 4.04}, "its_width_at_0_K_eV": {"DD-r²SCAN": 0.57, "HISS": 0.58, "r²SCAN": 0.45}, "absorbed_light_that_frees_the_carrier_eV": {"DD-r²SCAN": 6.66}, "doubts_on_the_cross_section": "In HSE06 the capture releases over three times its relaxation energy, where one vibration gives far too little, and other routes usually take over. The coupling was taken at a minimum beyond the stretch over which the curves follow one orbital, so it may be another orbital's. An attractive centre often captures much faster through its hydrogen-like states.", "direct_multiphonon_cross_section_at_300_K_cm²": {"HSE06": "under 1e-24", "DD-r²SCAN": "under 1e-24", "HISS": "under 1e-24", "r²SCAN": "under 1e-24"}, "in_HSE06": {"coupling_eV_per_u½Å": 0.0067, "coupling_taken_at": "v_Y(+1)", "Sommerfeld_factor_at_300_K": 18.0}}, "hole_capture": {"reaction": "v_Y(+1) + h⁺ → v_Y(+2)", "centre": "repulsive", "energy_released_eV": {"HSE06": 0.68, "DD-r²SCAN": 1.49, "HISS": 1.31, "r²SCAN": -0.08}, "barrier_rests_on_an_extended_curve_in": "HSE06, DD-r²SCAN and r²SCAN", "barrier_on_the_curves_eV": {"HSE06": 0.05, "DD-r²SCAN": 0.01, "HISS": 0.0}, "Marcus's_barrier_eV": {"HSE06": 0.05, "DD-r²SCAN": 0.0, "HISS": 0.0, "r²SCAN": 0.2}, "emitted_light_eV": {"DD-r²SCAN": 0.16}, "absorbed_light_that_frees_the_carrier_eV": {"HSE06": 1.89, "DD-r²SCAN": 2.89, "HISS": 2.75, "r²SCAN": 0.63}, "doubts_on_the_cross_section": "The coupling was taken at a minimum beyond the stretch over which the curves follow one orbital, so it may be another orbital's.", "direct_multiphonon_cross_section_at_300_K_cm²": {"HSE06": 2.5e-19, "DD-r²SCAN": 1.5e-18, "HISS": 1.4e-18, "r²SCAN": 4.2e-22}, "its_range_among_the_hybrids_in_decades": 0.8, "in_HSE06": {"coupling_eV_per_u½Å": 0.014, "coupling_taken_at": "v_Y(+2)", "Sommerfeld_factor_at_300_K": 0.00023, "coefficient_at_300_K_cm³_per_s": 1.7e-12, "cross_section_cm²": {"150 K": 1.3e-20, "450 K": 1e-18}, "its_activation_energy_near_300_K_eV": 0.1}}, "agreement_between_methods": {"the_level_lies": {"in the gap's lower half": "HSE06, DD-r²SCAN and HISS", "outside the gap": "r²SCAN"}, "the_lower_barrier_on_the_curves_is": {"the hole's": "HSE06, DD-r²SCAN, HISS and r²SCAN"}, "the_electron's_capture_is": {"inverted": "HSE06, DD-r²SCAN, HISS and r²SCAN"}, "the_hole's_capture_is": {"not inverted": "HSE06, HISS and r²SCAN", "inverted": "DD-r²SCAN"}, "range_of_λ_among_the_hybrids_as_percent_of_its_mean": 22}, "atoms_in_HSE06": {"orbital_that_takes_the_carrier": "By Löwdin's projections at x = 0.5 and one k-point, which can make like atoms differ, it has 70% on O6 (mostly p) and 6% on O3 (mostly p), and 2% on the half of the atoms that is furthest from the defect.", "bonds_and_near_distances_that_change_most_Å_from_+2_to_+1": ["Y1–O6 2.397 → 2.206", "Y3–O6 2.283 → 2.125", "Y2–O6 2.283 → 2.134", "Y2–O8 2.221 → 2.362", "O3–O6 3.134 → 3.260", "Y3–O9 2.242 → 2.365", "Y1–O7 2.228 → 2.346", "O6–O1 3.676 → 3.783", "O6–O2 3.835 → 3.912"], "shortest_distances_between_a_vacancy's_neighbours_Å": ["O–O 1.31 → 1.31 (3.12 in the perfect crystal)", "O–O 3.13 → 3.14 (2.93 in the perfect crystal)", "O–O 3.13 → 3.26 (2.93 in the perfect crystal)", "O–O 3.28 → 3.30 (2.92 in the perfect crystal)", "O–O 3.28 → 3.30 (2.92 in the perfect crystal)", "O–O 3.52 → 3.55 (2.92 in the perfect crystal)"], "columns": "atom | place at x = 0, in Å from the defect's middle | move to x = 1, in Å | moments at x = 0 and 1, in μB | Bader charges likewise", "nearest_atoms": ["O1 | 1.88 -0.43 0.49 | 0.02 -0.01 -0.01 | 0.47 0.47 | -0.45 -0.45", "O2 | 1.88 0.43 -0.49 | 0.01 -0.01 -0.01 | 0.47 0.46 | -0.45 -0.45", "O3 | -1.32 -1.61 1.38 | 0.00 -0.06 0.01 | 0.05 0.02 | -1.44 -1.45", "O4 | -1.32 1.61 -1.38 | -0.01 0.01 -0.03 | 0.05 0.05 | -1.44 -1.44", "O5 | -0.94 -1.46 -1.88 | -0.01 0.00 -0.01 | 0.84 0.84 | -0.85 -0.86", "O6 | -0.94 1.46 1.88 | -0.06 0.08 0.00 | 0.84 0.00 | -0.85 -1.44", "Y1 | -2.31 2.63 0.30 | 0.07 -0.05 0.08 | 0.01 0.00 | 2.25 2.24", "Y2 | -2.40 -0.13 2.63 | 0.13 0.12 -0.04 | 0.01 0.00 | 2.25 2.24", "Y3 | 0.42 3.09 2.71 | -0.10 -0.08 -0.04 | 0.02 0.00 | 2.23 2.23", "O7 | -3.36 3.82 -1.27 | 0.01 0.01 0.00 | 0.00 0.00 | -1.48 -1.49", "O8 | -3.85 -1.41 3.73 | 0.02 0.01 -0.01 | 0.00 0.00 | -1.48 -1.49", "O9 | 1.64 4.29 4.16 | -0.01 -0.01 0.01 | 0.00 0.00 | -1.48 -1.49"]}, "curves_in_HSE06": {"columns": "x | Q in u½Å | the cell's energy in eV above its own minimum, of v_Y(+2) | of v_Y(+1). Brackets mark a point that the curve leaves out, as one charge's electrons are changing their state there or before it, and a dash one that wasn't obtained.", "points": ["-1.68 | -4.50 | 2.605 | –", "-1.23 | -3.31 | 1.401 | –", "-0.81 | -2.16 | 0.600 | –", "-0.39 | -1.05 | 0.143 | (1.204)", "0.00 | 0.00 | 0.000 | (0.917)", "0.25 | 0.67 | 0.057 | 0.584", "0.50 | 1.34 | 0.222 | 0.269", "0.75 | 2.01 | 0.478 | 0.069", "1.00 | 2.68 | (0.768) | 0.000", "1.36 | 3.64 | (1.087) | 0.152", "1.71 | 4.57 | – | 0.616", "2.05 | 5.49 | – | 1.418", "2.39 | 6.41 | – | 2.622"]}, "host_crystal": {"primitive_cell_Å": ["5.3045 5.3045 5.3045", "5.3045 -5.3045 -5.3045", "-5.3045 5.3045 -5.3045"], "supercell_matrix": [[-1, 1, 0], [0, -1, 1], [1, 2, 1]], "nearest_image_Å": 15, "means_over_directions_in_r²SCAN": {"optical_permittivity": 3.75, "static_permittivity": 12.8, "mean_longitudinal_optical_phonon_meV": 74}, "masses_of_one_band_and_valley_in_HSE06": {"electron": {"density_of_states": 0.52, "harmonic_mean": 0.52}, "hole": {"density_of_states": 2.9, "harmonic_mean": 2.5}}}, "notes_on_the_results": {"notes_with_values_in_HSE06_unless_they_name_another_method": ["In the search for starts v_Y(+2) had another spin within 0.1 eV, so its spin is undecided.", "In HSE06 the carrier changes its orbital on the defect between the minima. The curves keep to one orbital, so barriers beyond that change are less sure.", "In r²SCAN the level lies outside the gap, so one of the two charges would give up its carrier to a band."]}, "run_times": ["HSE06 relaxation and search for lower electronic states in our DFT code, 3 runs (159 atoms): 40 to 53 s each on one H100.", "HSE06 in our DFT code: both charges' relaxations, the points of both curves, and the searches for lower electronic states (159 atoms): 319 s on one H100.", "HSE06 relaxation of the perfect supercell, and band edges in the primitive cell, in our DFT code (160 atoms): 20 s on one H200.", "HSE06 electron–phonon couplings with the band edges in our DFT code (159 atoms): 408 s on one H100.", "DD-r²SCAN in our DFT code: both charges' relaxations, the points of both curves, and the searches for lower electronic states (159 atoms): 452 s on one H100.", "DD-r²SCAN relaxation of the perfect supercell, and band edges in the primitive cell, in our DFT code (160 atoms): 20 s on one H200.", "HISS in our DFT code: both charges' relaxations, the points of both curves, and the searches for lower electronic states (159 atoms): 424 s on one H100.", "HISS relaxation of the perfect supercell, and band edges in the primitive cell, in our DFT code (160 atoms): 37 s on one H200.", "r²SCAN in our DFT code: both charges' relaxations, the points of both curves, and the searches for lower electronic states (159 atoms): 1,963 s on 32 vCPUs (AMD EPYC 9755).", "r²SCAN relaxation of the perfect supercell, and band edges in the primitive cell, in our DFT code (160 atoms): 18 s on 32 vCPUs (AMD EPYC)."]}